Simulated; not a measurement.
{"formula": "C8H20Br2CoO6", "space_group": "P-1", "property": "phonon spectrum", "method": {"name": "harmonic phonons by finite displacements in r²SCAN+rVV10", "program": "The DFT code for the forces and phonopy 4.13 for the interpolation, with our own scripts for the force constants and sums", "known_error": "In our tests of r²SCAN on magnetic insulators, mostly with a U, the highest optical frequency at Γ, without any longitudinal shift, was typically 1% from the measured one and at worst 35% (17 crystals), and the entropy, which lacks the spins' part, up to 22% too low (4)."}, "notes": ["The force constants are from frozen waves at 8 distinct wavevectors, on a superlattice that is at least 11 Å across.", "The LO–TO splitting is from Born charges and ε∞ found by perturbation theory with PBEsol+U, on the crystal as relaxed in PBEsol+U, with a U of 3.32 eV on Co, so the longitudinal modes and the highest frequency are less sure than the rest.", "The optical frequencies at Γ are without the shift of the longitudinal modes.", "The sums over the modes are given whether or not the crystal survives to each temperature, and leave out anharmonicity, thermal expansion and the spins' part.", "An instability between the calculated wavevectors could be missed, as could a weak one to a uniform strain.", "The Debye temperature is that of a Debye spectrum with the same mean frequency, and can lie far from the usual one, which rests on the sound waves.", "The dispersion's lines are in the reciprocal axes of the conventional cell, and run from Γ up to the wave that doubles the primitive cell. A point with * is interpolated, which is least sure for the lowest branches, and can make a real mode imaginary. At ζ = 0 the longitudinal modes have their shift for that direction. Only the lowest and the highest modes are listed, and … stands for the rest.", "Wavevectors q are in the reciprocal axes of the conventional cell.", "The remaining notes are on the crystal's structure and ground state.", "Without a U, the gap in r²SCAN+rVV10 of a compound with moments on an open d shell can be several times too narrow.", "r²SCAN+rVV10 can choose the wrong magnetic order, or give one to a crystal that really has none."], "caution": "Some of these results are doubtful; see the notes after them.", "values": {"has_imaginary_modes": null, "highest_frequency_cm-1": 3448, "optical_frequencies_at_gamma_cm-1": [59, 66, 67, 70, 77, 98, 100, 104, 112, 115, 121, 128, 129, 132, 153, 172, 176, 194, 196, 229, 246, 246, 284, 297, 301, 318, 347, 405, 435, 437, 453, 484, 490, 498, 571, 575, 611, 630, 723, 728, 816, 824, 833, 837, 854, 860, 864, 869, 894, 915, 1012, 1029, 1053, 1059, 1075, 1080, 1082, 1091, 1109, 1111, 1140, 1143, 1238, 1246, 1274, 1282, 1315, 1328, 1331, 1333, 1357, 1360, 1383, 1386, 1400, 1402, 1412, 1415, 1461, 1461, 1470, 1471, 1477, 1479, 1482, 1488, 1639, 1650, 2981, 2986, 2995, 2998, 3009, 3010, 3027, 3028, 3075, 3076, 3080, 3080, 3106, 3106, 3120, 3120, 3326, 3342, 3411, 3415], "highest_longitudinal_frequency_at_gamma_cm-1": 3448, "frequencies_at_zone_boundary_cm-1": {"q = (0, 0, 1/2)": [26, 31, 40, 42, 54, 66, 76, 82, 96, 100, 105, 112, 116, 121, 124, 129, 133, 153, 171, 178, 196, 206, 229, 230, 262, 284, 297, 301, 314, 357, 399, 436, 438, 454, 485, 489, 497, 569, 579, 612, 629, 723, 730, 818, 821, 833, 840, 856, 858, 869, 871, 894, 917, 1012, 1029, 1053, 1059, 1075, 1082, 1087, 1089, 1111, 1111, 1141, 1143, 1241, 1243, 1275, 1283, 1315, 1328, 1332, 1333, 1357, 1360, 1384, 1386, 1400, 1401, 1412, 1415, 1460, 1462, 1470, 1471, 1476, 1478, 1486, 1487, 1640, 1650, 2981, 2986, 2995, 2999, 3009, 3011, 3027, 3028, 3076, 3076, 3080, 3080, 3106, 3106, 3120, 3120, 3346, 3347, 3411, 3416], "q = (0, 1/2, 0)": [35, 43, 60, 65, 70, 71, 71, 84, 89, 100, 102, 110, 110, 114, 128, 130, 141, 161, 166, 177, 179, 192, 236, 246, 247, 284, 293, 298, 319, 354, 405, 435, 439, 453, 486, 488, 501, 572, 579, 614, 628, 723, 739, 819, 820, 837, 837, 856, 856, 866, 877, 897, 914, 1011, 1029, 1051, 1059, 1077, 1082, 1084, 1093, 1109, 1113, 1140, 1143, 1240, 1242, 1277, 1282, 1315, 1328, 1331, 1333, 1359, 1360, 1383, 1387, 1400, 1401, 1412, 1413, 1461, 1461, 1471, 1472, 1476, 1479, 1485, 1486, 1639, 1650, 2982, 2985, 2995, 2998, 3009, 3011, 3027, 3028, 3075, 3076, 3080, 3080, 3106, 3106, 3120, 3120, 3326, 3339, 3413, 3418], "q = (1/2, 1/2, 1/2)": [36, 59, 61, 64, 72, 76, 79, 82, 85, 94, 96, 107, 112, 118, 122, 125, 138, 154, 177, 188, 196, 198, 229, 240, 245, 285, 297, 308, 317, 343, 409, 433, 438, 452, 485, 490, 497, 576, 576, 611, 632, 724, 732, 817, 819, 832, 836, 855, 860, 864, 869, 895, 915, 1010, 1031, 1049, 1058, 1076, 1077, 1084, 1091, 1108, 1114, 1136, 1147, 1238, 1244, 1276, 1281, 1314, 1329, 1329, 1333, 1356, 1360, 1382, 1385, 1400, 1402, 1409, 1414, 1460, 1462, 1472, 1473, 1476, 1480, 1483, 1486, 1643, 1652, 2981, 2986, 2995, 2998, 3010, 3012, 3027, 3028, 3075, 3076, 3080, 3080, 3106, 3106, 3120, 3120, 3328, 3337, 3419, 3432], "q = (1/2, 1/2, 0)": [41, 48, 56, 58, 73, 81, 83, 86, 87, 93, 99, 107, 109, 112, 125, 126, 139, 158, 176, 189, 196, 197, 225, 229, 258, 284, 297, 309, 310, 353, 403, 435, 438, 454, 488, 489, 496, 573, 578, 613, 631, 725, 732, 811, 822, 833, 839, 856, 858, 865, 869, 894, 915, 1010, 1031, 1050, 1058, 1075, 1080, 1084, 1090, 1108, 1114, 1137, 1147, 1240, 1242, 1277, 1280, 1314, 1328, 1330, 1332, 1356, 1360, 1382, 1385, 1400, 1402, 1409, 1413, 1461, 1462, 1470, 1472, 1479, 1479, 1484, 1485, 1643, 1652, 2981, 2986, 2995, 2998, 3010, 3011, 3027, 3028, 3075, 3076, 3080, 3080, 3106, 3106, 3120, 3120, 3328, 3334, 3418, 3433], "q = (1/2, 0, 0)": [42, 46, 50, 53, 60, 70, 75, 80, 96, 98, 100, 108, 120, 121, 129, 132, 150, 161, 164, 180, 194, 195, 225, 233, 259, 284, 295, 302, 312, 356, 403, 434, 440, 453, 485, 491, 501, 566, 582, 611, 630, 719, 734, 811, 819, 831, 842, 855, 860, 864, 872, 893, 912, 1013, 1030, 1051, 1059, 1078, 1079, 1082, 1090, 1108, 1112, 1136, 1147, 1238, 1246, 1275, 1280, 1315, 1328, 1330, 1333, 1357, 1360, 1381, 1385, 1400, 1402, 1410, 1414, 1459, 1464, 1471, 1471, 1475, 1483, 1483, 1486, 1643, 1652, 2982, 2985, 2995, 2998, 3010, 3011, 3027, 3027, 3076, 3076, 3080, 3080, 3106, 3106, 3120, 3120, 3328, 3335, 3422, 3435], "q = (1/2, 0, 1/2)": [45, 46, 48, 65, 65, 73, 73, 75, 92, 100, 101, 109, 114, 121, 127, 131, 150, 160, 165, 181, 194, 194, 233, 240, 246, 285, 294, 303, 317, 346, 409, 435, 438, 452, 488, 488, 501, 569, 580, 613, 628, 720, 734, 814, 817, 834, 836, 856, 858, 865, 872, 894, 912, 1013, 1029, 1052, 1059, 1078, 1080, 1083, 1088, 1108, 1112, 1136, 1148, 1241, 1243, 1275, 1280, 1315, 1328, 1331, 1333, 1357, 1360, 1381, 1385, 1400, 1402, 1410, 1415, 1459, 1464, 1468, 1471, 1478, 1482, 1484, 1486, 1643, 1652, 2982, 2985, 2995, 2998, 3009, 3012, 3027, 3027, 3075, 3076, 3080, 3080, 3106, 3106, 3120, 3120, 3328, 3336, 3420, 3436], "q = (0, 1/2, 1/2)": [46, 49, 57, 59, 66, 69, 80, 86, 91, 98, 100, 107, 110, 120, 124, 129, 142, 161, 165, 176, 179, 195, 230, 237, 262, 283, 294, 297, 318, 360, 399, 435, 438, 455, 484, 490, 501, 571, 581, 612, 628, 723, 739, 817, 821, 831, 844, 855, 860, 865, 877, 897, 913, 1010, 1029, 1051, 1059, 1077, 1078, 1083, 1096, 1109, 1114, 1140, 1144, 1238, 1245, 1277, 1282, 1314, 1329, 1331, 1333, 1359, 1360, 1383, 1387, 1400, 1402, 1412, 1414, 1460, 1462, 1471, 1472, 1477, 1481, 1482, 1487, 1640, 1650, 2982, 2985, 2995, 2998, 3009, 3011, 3027, 3028, 3075, 3076, 3080, 3080, 3106, 3106, 3120, 3120, 3333, 3338, 3412, 3418]}, "dispersion_cm-1": {"(ζ, 0, 0)": {"ζ = 0": [0, 0, 0, 59, 66, 67, 70, 77, 98, 100, 104, 115, 115, 122, 128, 132, 132, "…", 3120, 3327, 3342, 3411, 3446], "ζ = 1/4*": [31, 34, 50, 61, 64, 66, 75, 86, 90, 94, 101, 111, 117, 118, 128, "…", 3120, 3327, 3338, 3416, 3441], "ζ = 1/2": [42, 46, 50, 53, 60, 70, 75, 80, 96, 98, 100, 108, 120, 121, 129, "…", 3120, 3328, 3335, 3422, 3435]}, "(0, ζ, 0)": {"ζ = 0": [0, 0, 0, 59, 66, 67, 71, 77, 98, 100, 104, 113, 115, 121, 128, 132, 133, "…", 3120, 3326, 3342, 3411, 3418], "ζ = 1/4*": [18, 28, 55, 62, 67, 67, 70, 77, 96, 100, 103, 110, 114, 118, 126, "…", 3120, 3325, 3341, 3412, 3418], "ζ = 1/2": [35, 43, 60, 65, 70, 71, 71, 84, 89, 100, 102, 110, 110, 114, 128, "…", 3120, 3326, 3339, 3413, 3418]}, "(0, 0, ζ)": {"ζ = 0": [0, 0, 0, 59, 66, 67, 70, 77, 98, 102, 104, 113, 115, 122, 128, 130, 132, "…", 3120, 3342, 3355, 3411, 3415], "ζ = 1/4*": [16, 18, 28, 51, 61, 65, 74, 81, 97, 100, 106, 111, 117, 118, 127, "…", 3120, 3343, 3352, 3411, 3416], "ζ = 1/2": [26, 31, 40, 42, 54, 66, 76, 82, 95, 100, 105, 112, 116, 121, 124, "…", 3120, 3346, 3347, 3411, 3416]}}, "density_of_states": {"bin_width_cm-1": 200, "percent_of_modes": [19, 8, 8, 4, 9, 11, 12, 10, 2, 0, 0, 0, 0, 0, 4, 11, 2, 2]}, "mean_frequency_cm-1": 1190, "mean_frequency_by_element_cm-1": {"Co": 185, "H": 1701, "C": 828, "O": 504, "Br": 95}, "debye_temperature_of_the_mean_frequency_K": 2284, "widest_gap_cm-1": 1329, "branch_groups": [{"branches": 25, "range_cm-1": [0, 262], "kinetic_energy_percent": {"O": 31, "C": 25, "Br": 24, "Co": 11}}, {"branches": 1, "range_cm-1": [283, 285], "kinetic_energy_percent": {"H": 53, "C": 41}}, {"branches": 3, "range_cm-1": [293, 327], "kinetic_energy_percent": {"O": 38, "H": 34, "C": 27}}, {"branches": 1, "range_cm-1": [343, 360], "kinetic_energy_percent": {"O": 84, "H": 12}}, {"branches": 1, "range_cm-1": [399, 409], "kinetic_energy_percent": {"O": 63, "Co": 26}}, {"branches": 2, "range_cm-1": [433, 440], "kinetic_energy_percent": {"O": 47, "H": 31, "C": 22}}, {"branches": 1, "range_cm-1": [452, 455], "kinetic_energy_percent": {"H": 43, "C": 29, "O": 28}}, {"branches": 3, "range_cm-1": [484, 501], "kinetic_energy_percent": {"C": 48, "O": 27, "H": 24}}, {"branches": 2, "range_cm-1": [566, 582], "kinetic_energy_percent": {"H": 95}}, {"branches": 1, "range_cm-1": [611, 614], "kinetic_energy_percent": {"H": 59, "O": 23, "C": 18}}, {"branches": 1, "range_cm-1": [627, 632], "kinetic_energy_percent": {"H": 59, "O": 23, "C": 18}}, {"branches": 2, "range_cm-1": [719, 739], "kinetic_energy_percent": {"H": 93}}, {"branches": 4, "range_cm-1": [811, 844], "kinetic_energy_percent": {"H": 56, "C": 30, "O": 14}}, {"branches": 4, "range_cm-1": [854, 877], "kinetic_energy_percent": {"H": 40, "C": 35, "O": 25}}, {"branches": 1, "range_cm-1": [893, 898], "kinetic_energy_percent": {"C": 44, "H": 38, "O": 17}}, {"branches": 1, "range_cm-1": [912, 917], "kinetic_energy_percent": {"C": 44, "H": 34, "O": 23}}, {"branches": 1, "range_cm-1": [1010, 1013], "kinetic_energy_percent": {"C": 56, "H": 37}}, {"branches": 1, "range_cm-1": [1029, 1031], "kinetic_energy_percent": {"C": 53, "H": 40}}, {"branches": 2, "range_cm-1": [1049, 1060], "kinetic_energy_percent": {"C": 52, "H": 39}}, {"branches": 4, "range_cm-1": [1075, 1096], "kinetic_energy_percent": {"C": 51, "O": 29, "H": 20}}, {"branches": 2, "range_cm-1": [1108, 1114], "kinetic_energy_percent": {"C": 54, "H": 34, "O": 12}}, {"branches": 2, "range_cm-1": [1136, 1148], "kinetic_energy_percent": {"C": 51, "H": 41}}, {"branches": 2, "range_cm-1": [1237, 1246], "kinetic_energy_percent": {"H": 94}}, {"branches": 2, "range_cm-1": [1274, 1283], "kinetic_energy_percent": {"H": 86}}, {"branches": 1, "range_cm-1": [1314, 1316], "kinetic_energy_percent": {"H": 80, "O": 11}}, {"branches": 3, "range_cm-1": [1328, 1333], "kinetic_energy_percent": {"H": 83}}, {"branches": 2, "range_cm-1": [1356, 1361], "kinetic_energy_percent": {"H": 84, "C": 12}}, {"branches": 2, "range_cm-1": [1381, 1387], "kinetic_energy_percent": {"H": 76, "C": 22}}, {"branches": 2, "range_cm-1": [1400, 1402], "kinetic_energy_percent": {"H": 78, "C": 21}}, {"branches": 2, "range_cm-1": [1409, 1415], "kinetic_energy_percent": {"H": 70, "C": 29}}, {"branches": 8, "range_cm-1": [1459, 1488], "kinetic_energy_percent": {"H": 92}}, {"branches": 2, "range_cm-1": [1639, 1652], "kinetic_energy_percent": {"H": 93}}, {"branches": 2, "range_cm-1": [2981, 2986], "kinetic_energy_percent": {"H": 94}}, {"branches": 2, "range_cm-1": [2995, 2999], "kinetic_energy_percent": {"H": 94}}, {"branches": 2, "range_cm-1": [3009, 3012], "kinetic_energy_percent": {"H": 94}}, {"branches": 2, "range_cm-1": [3027, 3028], "kinetic_energy_percent": {"H": 94}}, {"branches": 4, "range_cm-1": [3075, 3080], "kinetic_energy_percent": {"H": 91}}, {"branches": 2, "range_cm-1": [3106, 3106], "kinetic_energy_percent": {"H": 91}}, {"branches": 2, "range_cm-1": [3120, 3120], "kinetic_energy_percent": {"H": 91}}, {"branches": 2, "range_cm-1": [3325, 3356], "kinetic_energy_percent": {"H": 95}}, {"branches": 2, "range_cm-1": [3411, 3448], "kinetic_energy_percent": {"H": 94}}], "zero_point_energy_meV_per_atom": 221.4, "vibrational_free_energy_meV_per_atom": {"50 K": 221, "100 K": 220, "200 K": 213, "298 K": 203, "600 K": 154, "1000 K": 54}, "vibrational_entropy_J_per_K_mol_atoms": {"50 K": 1.5, "100 K": 4.0, "200 K": 8.0, "298 K": 11.3, "600 K": 19.8, "1000 K": 28.5}, "isochoric_heat_capacity_J_per_K_mol_atoms": {"50 K": 2.5, "100 K": 4.6, "200 K": 7.2, "298 K": 9.4, "600 K": 15.0, "1000 K": 18.9}, "isochoric_specific_heat_at_298_K_J_per_g_K": 0.809, "mean_on_site_force_constant_N_per_m": {"Co": 155, "H": 233, "C": 816, "O": 481, "Br": 53}, "rms_displacement_along_one_axis_at_298_K_Å": null, "rms_displacement_along_one_axis_at_0_K_Å": null, "rms_displacement_by_axis_at_298_K_Å": null}, "structure": {"cell": {"a": 5.716, "b": 6.86, "c": 10.062, "alpha": 99.77, "beta": 102.04, "gamma": 111.76}, "sites": [["Co", "1a", 0, 0, 0], ["H", "2i", 0.1609, 0.2516, 0.7913], ["H", "2i", 0.1609, 0.4851, 0.9023], ["H", "2i", 0.2343, 0.6306, 0.3586], ["H", "2i", 0.2665, 0.9549, 0.2347], ["H", "2i", 0.2637, 0.7418, 0.5379], ["H", "2i", 0.3023, 0.1053, 0.6065], ["H", "2i", 0.3024, 0.2507, 0.4748], ["H", "2i", 0.3539, 0.5693, 0.1493], ["H", "2i", 0.4533, 1.0007, 0.1381], ["H", "2i", 0.4921, 0.3969, 0.2153], ["C", "2i", 0.2729, 0.3886, 0.8852], ["C", "2i", 0.332, 0.7779, 0.447], ["C", "2i", 0.3713, 0.1373, 0.5151], ["C", "2i", 0.4645, 0.4722, 0.1297], ["O", "2i", 0.2495, 0.9374, 0.4042], ["O", "2i", 0.2673, 0.9366, 0.1356], ["O", "2i", 0.3109, 0.2977, 0.0028], ["Br", "2i", 0.0981, 0.817, 0.7875]], "relaxed_in": "r²SCAN+rVV10", "starting_structure": "a measured one from the Crystallography Open Database"}, "ground_state": {"method": "r²SCAN+rVV10", "program": "dft", "energy_above_hull_meV_per_atom": 161, "magnetic_order": "ferromagnetic", "kind_of_order_is_decided_in_this_method": false}, "notes_on_the_results": {"notes": ["The zone's boundary is listed only where a wave doubles the cell. The softest mode there has 40% of its kinetic energy on Br, 21% on O, 18% on Co and 16% on C.", "A mode at Γ or on the zone's boundary is too soft, beside the calculation's noise, to be sure of its frequency or that it's real, so the displacements are unsettled and may be far off, and the sums at 50 to 200 K are less sure than the rest.", "The forces are those of its calculated ferromagnetic order at 0 K.", "The remaining notes are on the crystal's structure and ground state.", "The magnetic order is undecided, since the lowest states are too close to rank with confidence."]}, "run_times": {"this_property": ["r²SCAN+rVV10 single point, 514 runs (spin-polarised): from 25 s (37 atoms, 96 k-points) to 3.1 min (74 atoms, 48 k-points) on 16 vCPUs, summing to 11 h.", "PBEsol+U single point, 2 runs (37 atoms, 30 k-points, spin-polarised): 9 to 11 s each on 16 vCPUs (AMD EPYC).", "PBEsol+U search for the lowest filling of the orbitals (37 atoms, 8 k-points, spin-polarised, light settings): 15 s on 4 vCPUs (AMD EPYC).", "PBEsol+U relaxation, 2 runs (37 atoms, spin-polarised): 19 s (120 k-points, 2 steps) and 25 s (30 k-points, 11 steps) on 16 vCPUs (AMD EPYC).", "PBEsol+U single point with band energies, 2 runs (37 atoms, 120 k-points, spin-polarised): 34 s (bands at 31 k-points) and 41 s (bands at 113 k-points) on 16 vCPUs (AMD EPYC).", "PBEsol+U DFPT permittivity and Born charges with their ground state (37 atoms, 48 k-points, further k-points of its own for the field's response, spin-polarised): 3.2 min on 16 vCPUs (AMD EPYC).", "phonopy, phonon spectrum and thermal properties from given force constants (37 atoms): 27 s on 4 vCPUs (AMD EPYC).", "phonopy, phonon density of states from given force constants (37 atoms): 10 s on 4 vCPUs (AMD EPYC).", "phonopy, phonon dispersion from given force constants (37 atoms): 3 s on 4 vCPUs (AMD EPYC).", "Together these used 182 vCPU-hours."]}}